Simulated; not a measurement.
{"formula": "CdSnGeAsP", "space_group": "P1", "property": "surface energy and work function", "of": {"face": "(0 1 0)", "terminations": ["half a plane of Cd, with Ge at 1.06 Å beneath it as cut", "half a plane of Cd, with As at 0.61 Å beneath it as cut"]}, "method": {"name": "r²SCAN on a slab", "program": "dft"}, "notes": ["The cut leaves half of one plane on each side, and a face that ends in a whole plane can have very different values.", "The slab's two sides differ, so its energy and stress are their means, and any pair of numbers is in the order of the terminations.", "The slab is bare and stoichiometric. A learned potential (PET-OMat) chose its cut and starting positions, from which r²SCAN relaxed it, with its middle held.", "The values leave out spin–orbit coupling."], "caution": "Some of these results are doubtful; see the notes after them.", "values": {"mean_surface_energy_J_per_m2": null, "work_function_eV": null}, "structure": {"cell": {"a": 3.906, "b": 5.083, "c": 6.59, "alpha": 112.63, "beta": 90.16, "gamma": 91.12}, "sites": [["Cd", "1a", 0, 0, 0], ["Sn", "1a", 0.7587, 0.5155, 0.3243], ["Ge", "1a", 0.255, 0.2262, 0.7184], ["As", "1a", 0.2666, 0.8696, 0.3354], ["P", "1a", 0.7656, 0.5148, 0.7161]], "relaxed_in": "r²SCAN", "starting_structure": "a calculated one from the Alexandria database", "slab": {"atoms": 30, "thickness_A": 14.1, "surface_cell": {"a": 6.59, "b": 7.81, "gamma": 90.2}}}, "ground_state": {"method": "r²SCAN", "program": "dft", "energy_above_hull_meV_per_atom": 99, "magnetic_order": "none"}, "notes_on_the_results": {"notes": ["More than 3.5 Å below the face, neighbouring atoms move 1.2 Å against each other as the slab relaxes, so it may no longer be a piece of this crystal. So its figures are unreliable, and none is given as a value.", "The cut breaks 3.9 Ge–As (2.48 Å), 1.9 Cd–As (2.75 Å), 1.9 Cd–Ge (2.71 Å), 1.9 Cd–P (2.60 Å) and 1.9 Cd–Sn (2.85 Å) bonds per nm², for the two new faces together.", "The remaining notes are on the crystal's structure and ground state.", "The ground state's bands, in r²SCAN, touch or overlap only slightly, and that functional can close a real gap."], "on_the_method": {"known_error": "None applies, since it gives no value."}}, "run_times": {"this_property": ["The learned potential PET-OMat, first guess at the structure, which DFT may not use (5 atoms): 9 s on 4 vCPUs (Intel Xeon).", "The learned potential PET-OMat, screening and relaxations of candidate slabs, 3 runs (at most 112 atoms): from 65 s (1 face) to 2.3 min (12 faces) on 16 vCPUs (AMD EPYC), summing to 4.5 min.", "r²SCAN relaxation in a fixed cell, 2 runs (40 k-points, cell with vacuum): 66 s (25 atoms, 6 steps) and 1.9 min (30 atoms, 8 steps) on 16 vCPUs (AMD EPYC).", "r²SCAN single point, 2 runs: 2.0 min (10 atoms, 924 k-points) and 4.9 min (25 atoms, 84 k-points, cell with vacuum) on 4 vCPUs.", "r²SCAN single point (5 atoms, 1,764 k-points): 49 s on 16 vCPUs (Intel Xeon).", "r²SCAN single point (30 atoms, 84 k-points, cell with vacuum): 6 s on one H100 GPU.", "r²SCAN relaxation in a fixed cell, 2 runs (cell with vacuum, 7 steps): 51 s (15 atoms, 60 k-points) and 91 s (30 atoms, 30 k-points) on 16 vCPUs (AMD EPYC).", "r²SCAN single point, 4 runs: from 32 s (5 atoms, 1,764 k-points) to 77 s (30 atoms, 63 k-points, cell with vacuum) on 16 vCPUs (AMD EPYC), summing to 3.2 min.", "Together these used 4.2 vCPU-hours and 6 s of an H100.", "These runs were for 4 cuts of its faces together."]}}